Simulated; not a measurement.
{"formula": "SrZn3Al", "space_group": "I4mm", "property": "orbital make-up of the electronic states", "method": {"name": "r²SCAN, with Löwdin's projections of the states", "program": "our DFT code", "known_error": "In our tests on 61 crystals, our DFT code and VASP agreed within 0.05 eV on a centre and 1 point on a share nine times in ten, but another choice of orbitals often changes a share by 10 to 60% of itself, and typically moves a centre by 0.1 eV, or by 0.3 for an early metal's d and 0.7 for a metal's p."}, "notes": ["Our DFT code projects the states on free atoms' orbitals, made orthogonal by Löwdin's method, and our own script averages over energy, so counts and shares are approximate.", "A shell's centre is the mean energy of the middle 80% of its filled states, over all its element's atoms, and its marks are the means around their 10% and 90% points. Its count includes its share of the bonds, so a formally empty shell has one too.", "In our tests against measurement (in arXiv:1505.05245 and arXiv:2007.11150), r²SCAN put the d states of Zn and Cd 1.6 to 3.2 eV too high.", "Energies are from the Fermi level, and states are counted down to −17 eV. A shell may have gaps between its marks, so its centre is a mean and needn't be a level. Weight in a distant band can pull a mark far out, and the centre too.", "Densities of states are of both spins, and are converged to about 5%, except beside narrow peaks and in dips. Those at the Fermi level are averaged over about 0.1 eV, so beside a steep edge they take in its tail.", "The rest of the states lies in shells that aren't named, such as most elements' outer s, or in no orbital, as between the atoms. Most metals' empty p shells aren't projected on, so their neighbours' counts and shares take in part of that weight.", "The empty d shell of Sr is projected on for the shares, and not for the counts.", "The d shell of Sr is wide enough to take in part of the neighbours' states, so its weight at the Fermi level can be too high."], "structure": {"cell": {"a": 4.389, "c": 10.667}, "sites": [["Sr", "2a", 0, 0, 0], ["Zn", "2a", 0, 0, 0.3814], ["Zn", "4b", 0, 0.5, 0.2537], ["Al", "2a", 0, 0, 0.6267]], "relaxed_in": "r²SCAN", "starting_structure": "a calculated one from the Alexandria database"}, "values": {"filled_shells": {"Zn 3d": {"electrons_per_atom": 10.0, "centre_eV": -7.37, "lower_mark_eV": -7.8, "upper_mark_eV": -7.0}, "Al 3p": {"electrons_per_atom": 3.4, "centre_eV": -2.18, "lower_mark_eV": -5.9, "upper_mark_eV": -0.4}}, "states_at_the_fermi_level_per_eV_per_atom": 0.43, "mean_states_per_eV_per_atom_in_ranges_from_the_fermi_level": {"−1.5 to 0 eV": 0.46, "−0.3 to 0 eV": 0.46, "0 to 0.3 eV": 0.4, "0 to 1.5 eV": 0.32}, "shares_at_the_fermi_level_percent": {"Sr 4d": 34, "Al 3p": 28, "Zn 3d": 1, "the rest": 37}, "states_at_the_fermi_level_per_eV_per_atom_of_its_element": {"Sr 4d": 0.73, "Zn 3d": 0.01, "Al 3p": 0.62}}, "ground_state": {"method": "r²SCAN", "program": "our DFT code", "energy_above_hull_meV_per_atom": 44, "magnetic_order": "none"}, "notes_on_the_results": {"notes": ["Within 1.5 eV of the Fermi level the density of states, per eV and atom and averaged over about 0.1 eV, is highest (0.57) at −0.85 eV. It stays above half of that from −2.12 to +0.93 eV, which reaches beyond those 1.5 eV. Within 1.5 eV of the Fermi level it is lowest (0.25) at the upper end of that range."]}, "run_times": {"this_property": ["Our DFT code, r²SCAN single point with density of states, 2 runs (5 atoms, 9×9×9 k-mesh, 16×16×16 k-mesh for the density of states): 40 to 41 s each on 4 vCPUs (AMD EPYC).", "Of these, the runs added for the analysis of the shells (methods run: r²SCAN) used 2.7 vCPU-minutes.", "Of these, the runs added for the analysis of the Fermi level (methods run: r²SCAN) used 2.7 vCPU-minutes.", "A calculation may also rest on runs that weren't added for it."]}}